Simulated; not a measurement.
{"material": "amorphous Nb₅₀La₂₇Al₂₃ oxide", "nominal_atomic_percent": {"Al": 7.67, "La": 9.0, "Nb": 16.67, "O": 66.67}, "how_its_cells_were_made": "The learned potential PET-MAD-S 1.6 cooled 6 melts of about 101 atoms (starting temperature 3600 to 4200 K) at 80 to 92 K/ps, with its pressure corrected to DFT's, to 45% of their starting temperature, and then to 300 K in a few ps. VASP, in r²SCAN+rVV10 without spin, then relaxed each glass's atoms and volume at 0 K. Springs kept the hot anions from pairing. So fast a quench leaves more disorder than a real glass has, and the composition may really crystallise or unmix.", "cell": "Number 6 of 6. One cell's values scatter about the glass's.", "atoms_in_the_cell": {"Al": 8, "La": 9, "Nb": 17, "O": 68}, "structure": {"method": "A learned potential's quench, last relaxed in r²SCAN+rVV10 by our DFT code.", "cubic_cell_side_angstrom": 11.044, "positions_angstrom": {"Al": [[2.83, 7.57, 1.63], [3.8, 7.42, 9.68], [9.64, 8.65, 4.99], [6.49, 5.58, 10.51], [4.13, 2.84, 5.56], [0.02, 6.44, 4.8], [4.93, 5.16, 7.97], [0.46, 0.2, 0.55]], "La": [[4.99, 7.55, 4.77], [3.77, 10.31, 7.01], [7.84, 10.57, 10.04], [1.42, 1.87, 3.86], [8.37, 7.05, 2.38], [7.49, 0.24, 5.57], [10.27, 3.66, 7.25], [8.97, 3.25, 0.42], [3.9, 0.14, 10.89]], "Nb": [[1.7, 9.56, 4.03], [8.68, 10.87, 2.36], [4.92, 0.24, 3.36], [6.49, 8.21, 7.81], [9.39, 3.19, 3.68], [1.38, 2.82, 0.5], [2.07, 5.96, 7.08], [6.56, 2.58, 8.65], [2.49, 2.38, 7.96], [5.78, 3.24, 2.24], [0.6, 6.17, 11.0], [10.56, 0.07, 7.18], [2.71, 5.06, 3.26], [5.88, 8.62, 1.11], [1.27, 8.99, 9.05], [9.27, 6.7, 9.14], [7.69, 5.77, 5.7]], "O": [[0.16, 4.31, 0.36], [6.54, 10.06, 7.81], [2.96, 0.06, 3.66], [5.62, 6.85, 9.29], [3.34, 9.1, 9.14], [0.76, 1.71, 7.72], [0.96, 5.55, 3.68], [3.14, 6.03, 5.6], [9.03, 1.08, 3.79], [3.45, 5.95, 8.57], [6.89, 5.99, 4.09], [6.44, 1.83, 6.98], [9.46, 9.76, 6.3], [4.11, 7.73, 0.43], [1.35, 10.24, 10.49], [5.1, 2.05, 4.31], [2.87, 3.67, 4.6], [4.58, 10.0, 1.9], [6.79, 0.07, 3.13], [0.29, 8.19, 4.64], [6.6, 6.85, 0.74], [4.71, 4.55, 2.94], [8.36, 2.79, 9.03], [8.28, 5.5, 10.25], [0.6, 10.87, 4.84], [1.99, 6.03, 1.3], [7.79, 9.36, 1.1], [3.5, 0.97, 8.71], [1.92, 7.35, 10.19], [8.46, 4.09, 5.49], [9.22, 4.77, 2.67], [10.79, 3.16, 4.96], [7.44, 2.96, 2.97], [6.06, 5.64, 6.69], [1.66, 4.12, 7.75], [2.99, 1.61, 6.22], [1.85, 8.88, 2.25], [10.2, 7.03, 0.58], [4.27, 3.6, 7.21], [5.73, 9.73, 10.57], [2.26, 3.57, 2.06], [7.31, 7.9, 6.15], [4.86, 1.65, 1.71], [1.3, 10.2, 7.56], [1.83, 1.07, 1.29], [8.81, 5.96, 7.52], [6.24, 8.28, 2.91], [10.6, 2.58, 2.37], [10.43, 10.54, 1.69], [8.82, 9.27, 3.61], [2.93, 8.89, 5.17], [6.08, 1.32, 9.86], [10.9, 5.61, 9.25], [1.71, 7.68, 7.54], [6.44, 4.11, 0.67], [9.39, 1.41, 6.63], [4.77, 8.13, 7.1], [5.89, 4.35, 9.22], [10.62, 8.19, 9.19], [2.49, 2.9, 10.08], [9.32, 6.84, 4.83], [7.99, 8.16, 9.17], [5.23, 10.35, 5.02], [9.94, 10.84, 8.84], [0.29, 5.69, 6.32], [3.5, 6.84, 3.09], [8.29, 1.0, 0.88], [10.93, 1.74, 10.86]]}}, "density": {"method": "The volume that VASP's r²SCAN+rVV10 gave after the learned potential's quench.", "known_error": "It was 4% from the measured density (root mean square) in 45 oxide glasses and dense films.", "g_per_cm3": 5.1}, "thermal_conductivity": {"method": "Calculated by the harmonic theory of Allen and Feldman, in r²SCAN+rVV10 without spin, by our plane-wave PAW DFT code. That relaxed the cell's atoms again at its volume, to 0.003 eV/Å, and found its force constants by perturbation theory, at 500 eV and Γ. They were interpolated to 4×4×4 wavevectors, with the long-ranged forces of the Born charges. A mode's diffusivity sums its couplings to the others by the heat flux, and we gave that sum's delta function a Gaussian's standard deviation of 1.1 meV, which is four spacings of the lower half of the modes. The modes have Bose–Einstein statistics, and the structure is frozen at every temperature. Anharmonicity, the long free paths of sound waves, any electrons' heat and a film's interfaces are left out.", "known_error": "It usually reads low, and it failed its check on films. For about 55 bulk oxide glasses at room temperature, it gave a median 0.8 of the measured value, and 0.65 to 1.1 for eight in ten. About a quarter of those were measured as diffusivities, which we multiplied by our own heat capacities. For 19 oxide and nitride films the median was 0.8 too, but that range was 0.5 to 1.6, and it predicted the changes between one laboratory's films no better than assuming none. In–Zn and In–Ga–Zn oxides read 0.45 to 0.75, and no oxide of Hf or Zr could be checked. Other temperatures are nearly unchecked, and the cold values can be much lower still, as Si₃N₄'s was at 100 K.", "cautions": ["Some of these results are doubtful; see the notes after them."], "at_300_k_w_per_m_k": 0.866, "along_x_y_and_z_at_300_k_w_per_m_k": [0.873, 0.831, 0.893], "by_temperature_w_per_m_k": {"100 K": 0.44, "150 K": 0.606, "200 K": 0.723, "250 K": 0.806, "300 K": 0.866, "400 K": 0.942, "500 K": 0.985, "600 K": 1.01}, "notes_on_the_results": {"cautions": ["In this cell, some interpolated modes away from Γ are imaginary, and are left out."]}}, "dielectric_response": {"method": "Perturbation theory in r²SCAN+rVV10 by our DFT code, on a shifted 2×2×2 mesh, with the ions' part from the harmonic modes at Γ. One soft mode can dominate that part in a cell.", "known_error": "These weren't themselves checked against measurements. In 356 oxide cells both constants were a median 2% above those of a method in VASP, whose static constant erred by about 25% against measured oxides. That one was 1.6 to 1.8 times too high for five of nine films with much La or Zr, and only 0.4 to 0.6 of the four highest measured constants, those of Nb₂O₅, SrTa₂O₆, LaLuO₃ and a bismuth borate.", "electronic_dielectric_constant": 4.32, "static_dielectric_constant": 22.5, "mean_born_charges_e": {"Al": 3.19, "La": 4.4, "Nb": 5.78, "O": -2.4}}, "run_times": ["r²SCAN+rVV10 relaxation, perturbation theory with a field and Allen–Feldman sums in our DFT code (102 atoms): 555 s on 16 vCPUs (AMD EPYC)."]}